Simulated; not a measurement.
{"material": "amorphous SiO₂/largely crystalline HfO₂ with an oxide layer of 75% Ga and 25% C", "family": "dipole layers between amorphous silica and largely crystalline hafnia", "design": {"dopant": "C", "codopant": "Ga", "share": 75}, "added_cations_1e14_per_cm2": {"C": 1.81, "Ga": 5.44}, "method": "Learned potentials made this structure. NEP89 quenched the two films, and PET-MAD relaxed them, and then, with every mass set to 25 u, melted the middle of the stack at 5000 K, held it at 3200 K for 4.5 ps, cooled it to 1400 K in 9 ps and then to 100 K, and relaxed it. r²SCAN at 500 eV (PAW, Γ point, dipole correction) then relaxed it for up to 12 steps, towards 0.12 eV/Å. Atoms tagged 0 stayed where the potentials put them, and those tagged 2 moved as one body. The undoped stacks' and crystalline oxides' values were calculated beforehand in the DFT code, with the same PAW files. A threshold shift is the vacuum step of a blank, which is the same stack with a layer of HfO₂, less this stack's. In trials with C alone, no chain of bonds joined the silica to the hafnia in 12 of 16 cells. The shift of such a cell is that of two separate faces with the oxide between them, and not of a bonded gate stack. About half of the carbon was free CO₂.", "check_against_measurements": "This method missed its check: for six elements, differences between mean shifts were 0.32 V off, where 0.25 was allowed and predicting no change gives 0.44. That supports a large change's direction, and not its size. The other quantities are unchecked. No measured shift was compared for C. No measured shift was compared for Ga.", "limits": "There is no silicon channel, gate metal or fixed charge, and the layer was put at the interface by hand. The potentials have no explicit long-range electrostatics. PET-MAD's energies favour large dipoles more than r²SCAN's do, so it probably exaggerates differences between layers. The slab's free faces can set its gap. The melt's height is fixed by an assumed volume for each oxide, which the added thickness mostly repeats.", "note": "This is one small glass. Its step scatters from glass to glass by 0.6 to 1.2 V, depending on the layer, so only the mean of many is a prediction. A state's shares are as the DFT code divides it among the atoms, and another division would give other shares.", "zero_of_the_shifts": "The blank only adds HfO₂ to HfO₂, which should shift nothing, yet its vacuum step lies 0.26 ± 0.05 V from that of the stack with no layer, for an unknown cause. So the zero of these shifts is unsure by about that much, and those from the blank were mostly more negative than the measured ones.", "threshold_shift_of_all_cells_V": {"mean": 0.051, "standard_error": 0.082, "cells": 126, "mean_from_the_stack_with_no_layer": 0.314}, "r2SCAN": {"vacuum_step_hafnia_less_silica_eV": -1.647, "slab_gap_eV": 4.078, "highest_filled_state_shares": {"Si": 0.02, "O": 0.96, "Hf": 0.0, "Ga": 0.02, "C": 0.0}, "lowest_empty_state_shares": {"Si": 0.02, "O": 0.52, "Hf": 0.22, "Ga": 0.23, "C": 0.01}, "threshold_shift_V": 0.685, "largest_force_left_eV_per_angstrom": 1.107, "dopants": {"C": {"effective_coordination_number": 2.42, "oxygen_bond_angstrom": 1.223, "share_of_its_oxygens_on_Si": 0.0, "share_of_its_oxygens_on_Hf": 0.4}, "Ga": {"effective_coordination_number": 3.66, "oxygen_bond_angstrom": 1.843, "share_of_its_oxygens_on_Si": 0.28, "share_of_its_oxygens_on_Hf": 0.67}}, "Si_O_Si_bridges": 45, "oxygens_on_one_Si": 6, "O_O_bonds": 0}, "structure_from_the_learned_potentials": {"cell_angstrom": [10.5, 10.5, 29.0], "elements": "Si O Si O O Si Si O Si O O O O Si O Si O O O O Si O Si O O Si Si Si O O O O Si O O Si O O O Si O O O Si O Si O O O O O O O Si Si O O O O O O O Si Si Si O Si O O Si O O Hf Hf Hf Hf Hf O O O Hf Hf O Hf Hf O O O O O O Hf O O O O O O Hf Hf O Hf O O O O O O Hf O O O Hf O Hf O Hf Hf O O O O O Hf O Hf O O O O O Hf Hf O Hf Hf O O O O O O O O O O Ga O C O O O O Ga C Ga O Ga O O Ga O Ga O O", "tags": "111100101001000000000101111000010101001010100010101100110001111111110011222122222111221121121212111112121112121222121121221212121221122121112122111111111111111111111", "positions_angstrom": [[6.931, 4.734, 9.059], [4.452, 0.854, 13.672], [2.696, 1.954, 10.501], [10.17, 3.341, 11.637], [0.617, 8.298, 5.743], [5.634, 7.336, 8.423], [4.543, 4.113, 10.976], [6.863, 6.361, 8.873], [9.232, 10.124, 11.14], [8.092, 10.269, 7.819], [0.619, 5.64, 5.878], [4.926, 8.072, 9.666], [3.835, 1.949, 5.252], [0.667, 4.243, 6.708], [4.625, 6.351, 7.597], [8.202, 0.136, 6.224], [4.425, 3.103, 7.494], [7.179, 9.641, 5.412], [0.771, 4.534, 8.307], [8.822, 2.155, 8.453], [4.677, 1.736, 8.332], [5.494, 4.224, 9.644], [8.435, 2.931, 7.086], [2.68, 9.602, 9.491], [5.359, 3.313, 12.092], [2.78, 6.313, 11.676], [3.433, 0.081, 12.701], [1.352, 7.004, 6.338], [7.817, 1.752, 6.101], [5.42, 7.312, 5.251], [9.778, 3.491, 6.386], [9.478, 0.679, 12.392], [3.579, 0.453, 5.895], [8.098, 3.141, 12.672], [2.006, 3.444, 6.276], [3.768, 8.878, 10.442], [9.753, 10.49, 5.744], [1.272, 7.04, 7.972], [2.89, 7.867, 11.303], [5.799, 8.831, 5.817], [4.376, 9.884, 11.543], [2.869, 7.014, 5.79], [3.025, 3.514, 10.752], [7.788, 0.97, 8.867], [6.238, 1.427, 8.656], [0.658, 9.84, 6.24], [8.032, 4.286, 10.158], [2.009, 0.063, 5.686], [10.031, 6.658, 9.886], [0.725, 9.852, 7.849], [8.056, 0.419, 10.342], [10.238, 2.404, 14.227], [3.978, 0.544, 7.473], [3.627, 3.347, 6.098], [9.624, 7.177, 11.412], [2.486, 1.163, 11.892], [5.976, 8.555, 7.41], [4.214, 4.76, 5.499], [7.401, 4.099, 7.609], [1.122, 6.622, 17.844], [0.126, 9.976, 10.346], [4.103, 1.564, 9.806], [8.767, 4.257, 11.593], [0.854, 5.983, 9.172], [9.549, 2.271, 12.772], [4.229, 5.609, 11.489], [1.268, 10.357, 9.276], [8.883, 5.824, 12.042], [4.566, 9.791, 5.334], [4.319, 6.324, 5.994], [1.538, 1.472, 9.451], [1.825, 5.766, 10.447], [6.859, 4.41, 22.217], [9.446, 2.657, 23.316], [4.196, 9.66, 23.309], [0.176, 2.578, 19.592], [9.449, 9.657, 23.313], [8.3, 0.911, 23.741], [5.45, 6.158, 21.733], [2.728, 6.159, 21.928], [1.612, 4.41, 22.22], [5.266, 6.243, 19.627], [6.382, 4.431, 19.921], [8.026, 1.016, 18.352], [9.446, 6.156, 23.315], [5.49, 4.413, 23.692], [3.272, 7.856, 16.169], [8.836, 2.976, 18.945], [0.24, 7.912, 23.682], [7.061, 9.651, 18.22], [0.666, 8.298, 15.231], [1.613, 7.91, 22.212], [2.46, 6.385, 13.279], [8.298, 4.41, 23.744], [4.046, 2.159, 17.369], [0.239, 4.406, 23.69], [4.103, 8.072, 19.765], [6.442, 2.254, 14.95], [7.941, 7.79, 18.371], [10.3, 3.418, 15.92], [6.69, 0.907, 20.082], [6.862, 7.905, 22.214], [9.374, 0.468, 16.92], [2.726, 2.662, 21.932], [1.388, 0.963, 20.087], [0.914, 4.44, 20.042], [2.932, 4.534, 16.193], [0.201, 2.652, 21.734], [5.038, 2.443, 19.534], [7.98, 6.156, 21.922], [6.622, 7.821, 20.098], [5.447, 2.668, 21.732], [6.863, 0.91, 22.214], [2.725, 9.661, 21.92], [7.517, 4.388, 18.031], [5.489, 0.912, 23.681], [5.408, 9.703, 19.598], [0.292, 9.764, 19.672], [8.3, 7.903, 23.741], [9.199, 7.945, 16.781], [7.975, 2.662, 21.927], [3.049, 7.914, 23.739], [4.161, 0.692, 19.649], [4.196, 2.662, 23.318], [1.149, 9.413, 17.844], [1.61, 0.91, 22.214], [6.566, 6.332, 18.061], [3.049, 0.908, 23.74], [9.46, 8.141, 19.619], [0.198, 9.661, 21.728], [5.49, 7.91, 23.685], [2.637, 7.994, 18.317], [4.324, 5.818, 16.218], [3.049, 4.413, 23.749], [4.198, 6.16, 23.318], [0.113, 6.269, 19.594], [5.448, 9.656, 21.725], [2.51, 9.585, 13.543], [4.317, 9.266, 17.486], [8.503, 3.736, 16.449], [0.205, 6.155, 21.735], [9.422, 0.681, 19.705], [0.24, 0.905, 23.688], [7.972, 9.657, 21.932], [8.958, 5.772, 18.631], [5.755, 4.518, 16.574], [10.302, 9.495, 16.416], [3.89, 6.28, 18.08], [7.243, 8.764, 13.999], [5.47, 7.939, 16.031], [0.978, 2.946, 17.663], [6.516, 2.419, 17.974], [3.682, 3.899, 19.314], [1.591, 8.033, 13.558], [4.43, 8.423, 16.51], [0.123, 6.804, 16.225], [8.708, 8.58, 11.358], [2.792, 3.472, 17.713], [0.291, 7.639, 12.369], [6.63, 7.904, 13.528], [5.616, 2.179, 13.395], [1.468, 7.916, 20.069], [5.459, 2.649, 16.354], [0.122, 5.232, 15.446], [7.862, 9.624, 14.48]]}, "structure_after_r2SCAN": {"cell_angstrom": [10.5, 10.5, 29.0], "elements": "Si O Si O O Si Si O Si O O O O Si O Si O O O O Si O Si O O Si Si Si O O O O Si O O Si O O O Si O O O Si O Si O O O O O O O Si Si O O O O O O O Si Si Si O Si O O Si O O Hf Hf Hf Hf Hf O O O Hf Hf O Hf Hf O O O O O O Hf O O O O O O Hf Hf O Hf O O O O O O Hf O O O Hf O Hf O Hf Hf O O O O O Hf O Hf O O O O O Hf Hf O Hf Hf O O O O O O O O O O Ga O C O O O O Ga C Ga O Ga O O Ga O Ga O O", "tags": "111100101001000000000101111000010101001010100010101100110001111111110011222122222111221121121212111112121112121222121121221212121221122121112122111111111111111111111", "positions_angstrom": [[6.872, 4.736, 9.028], [4.148, 1.225, 13.559], [2.625, 1.956, 10.4], [10.087, 3.251, 11.473], [0.617, 8.298, 5.743], [5.634, 7.336, 8.423], [4.504, 4.065, 10.917], [6.863, 6.361, 8.873], [9.21, 10.05, 11.118], [8.092, 10.269, 7.819], [0.619, 5.64, 5.878], [4.927, 8.091, 9.68], [3.835, 1.949, 5.252], [0.667, 4.243, 6.708], [4.625, 6.351, 7.597], [8.202, 0.136, 6.224], [4.425, 3.103, 7.494], [7.179, 9.641, 5.412], [0.771, 4.534, 8.307], [8.822, 2.155, 8.453], [4.677, 1.736, 8.332], [5.393, 4.312, 9.567], [8.435, 2.931, 7.086], [2.641, 9.532, 9.563], [5.418, 3.172, 11.863], [2.76, 6.284, 11.668], [3.281, 0.223, 12.654], [1.352, 7.004, 6.338], [7.817, 1.752, 6.101], [5.42, 7.312, 5.251], [9.778, 3.491, 6.386], [9.438, 0.592, 12.366], [3.579, 0.453, 5.895], [8.06, 3.069, 12.62], [2.006, 3.444, 6.276], [3.788, 8.889, 10.506], [9.753, 10.49, 5.744], [1.272, 7.04, 7.972], [3.055, 7.844, 11.472], [5.799, 8.831, 5.817], [4.313, 9.992, 11.577], [2.869, 7.014, 5.79], [2.969, 3.503, 10.678], [7.788, 0.97, 8.867], [6.238, 1.427, 8.656], [0.658, 9.84, 6.24], [7.918, 4.239, 10.145], [2.009, 0.063, 5.686], [10.02, 6.558, 9.846], [0.725, 9.852, 7.849], [8.026, 0.328, 10.321], [10.276, 2.379, 14.04], [3.978, 0.544, 7.473], [3.627, 3.347, 6.098], [9.666, 7.075, 11.375], [2.284, 1.154, 11.752], [5.976, 8.555, 7.41], [4.214, 4.76, 5.499], [7.401, 4.099, 7.609], [0.528, 6.499, 17.271], [0.103, 9.945, 10.328], [4.063, 1.551, 9.789], [8.71, 4.196, 11.536], [0.87, 5.969, 9.132], [9.512, 2.2, 12.64], [4.175, 5.479, 11.634], [1.259, 10.321, 9.272], [8.893, 5.754, 11.994], [4.566, 9.791, 5.334], [4.319, 6.324, 5.994], [1.513, 1.443, 9.331], [1.925, 5.806, 10.35], [6.298, 4.294, 21.698], [8.885, 2.54, 22.797], [3.635, 9.543, 22.79], [-0.338, 2.424, 19.102], [8.887, 9.54, 22.794], [7.738, 0.794, 23.222], [4.889, 6.041, 21.214], [2.167, 6.043, 21.41], [1.051, 4.294, 21.701], [4.626, 5.934, 18.993], [5.924, 4.308, 19.487], [7.469, 0.923, 17.757], [8.884, 6.039, 22.796], [4.929, 4.296, 23.173], [2.559, 7.841, 15.595], [8.3, 2.834, 18.554], [-0.321, 7.796, 23.163], [6.528, 9.528, 17.722], [0.099, 8.374, 14.713], [1.052, 7.794, 21.693], [2.401, 6.286, 13.332], [7.737, 4.294, 23.225], [3.573, 2.179, 16.998], [-0.322, 4.289, 23.171], [3.607, 7.852, 19.174], [6.296, 1.936, 14.919], [7.365, 7.618, 17.937], [10.284, 3.66, 15.48], [6.168, 0.841, 19.539], [6.3, 7.788, 21.695], [8.751, 0.37, 16.35], [2.164, 2.546, 21.413], [0.856, 0.821, 19.596], [0.429, 4.332, 19.552], [2.022, 4.304, 15.725], [-0.36, 2.536, 21.215], [4.595, 2.315, 19.034], [7.419, 6.039, 21.403], [6.113, 7.724, 19.577], [4.886, 2.552, 21.214], [6.302, 0.793, 21.695], [2.164, 9.544, 21.402], [7.217, 4.264, 17.604], [4.928, 0.795, 23.162], [4.874, 9.529, 19.056], [-0.235, 9.625, 19.149], [7.738, 7.786, 23.222], [8.645, 7.9, 16.301], [7.414, 2.545, 21.408], [2.488, 7.797, 23.22], [3.678, 0.572, 19.116], [3.635, 2.545, 22.8], [0.623, 9.305, 17.331], [1.049, 0.793, 21.696], [6.01, 6.076, 17.5], [2.488, 0.792, 23.221], [8.952, 8.031, 19.1], [-0.363, 9.544, 21.209], [4.929, 7.794, 23.166], [2.123, 7.83, 17.753], [3.383, 5.695, 15.333], [2.488, 4.297, 23.23], [3.636, 6.044, 22.799], [-0.358, 6.173, 19.102], [4.887, 9.539, 21.207], [2.423, 9.683, 13.513], [3.781, 9.094, 16.922], [8.45, 3.89, 16.153], [-0.356, 6.039, 21.216], [8.897, 0.525, 19.074], [-0.322, 0.788, 23.169], [7.411, 9.541, 21.413], [8.407, 5.716, 18.322], [4.818, 4.425, 15.453], [9.785, 9.48, 15.944], [3.268, 6.152, 17.348], [6.492, 8.755, 13.234], [4.749, 7.784, 15.324], [0.552, 2.846, 17.317], [6.013, 2.465, 17.468], [3.329, 4.012, 18.862], [1.485, 8.139, 13.494], [3.795, 8.31, 15.895], [-0.476, 6.834, 15.645], [8.767, 8.496, 11.42], [2.315, 3.484, 17.355], [0.496, 7.445, 12.15], [6.102, 7.738, 12.813], [5.756, 2.128, 13.22], [0.979, 7.789, 19.543], [4.914, 2.638, 15.849], [-0.315, 5.414, 14.669], [6.924, 9.75, 13.66]]}, "run_times": ["melt and quench of 2 cells with the learned potential PET-MAD, 64 runs (165 atoms): 2,053 to 5,381 s each on 4 vCPUs (AMD EPYC, Intel Xeon).", "r²SCAN relaxation, 126 runs (165 atoms): 139 to 1,157 s each on 16 vCPUs (AMD EPYC, Intel Xeon).", "HSE06 single point, 4 runs (165 atoms): 400 to 751 s each on 16 vCPUs (AMD EPYC, Intel Xeon)."]}